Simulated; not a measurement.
{"material": "amorphous Si₃₇Ti₃₂Nb₃₁ oxide", "nominal_atomic_percent": {"Nb": 9.83, "O": 68.3, "Si": 11.73, "Ti": 10.14}, "how_its_cells_were_made": "The learned potential PET-MAD-S 1.6 cooled 6 melts of about 101 atoms (starting temperature 3600 to 4300 K) at 80 to 94 K/ps, with its pressure corrected to DFT's, to 45% of their starting temperature, and then to 300 K in a few ps. VASP, in r²SCAN+rVV10 without spin, then relaxed each glass's atoms and volume at 0 K. Springs kept the hot anions from pairing. So fast a quench leaves more disorder than a real glass has, and the composition may really crystallise or unmix.", "cell": "Number 1 of 6. One cell's values scatter about the glass's.", "atoms_in_the_cell": {"Nb": 10, "O": 69, "Si": 12, "Ti": 10}, "structure": {"method": "A learned potential's quench, last relaxed in r²SCAN+rVV10 by our DFT code.", "cubic_cell_side_angstrom": 11.162, "positions_angstrom": {"Nb": [[8.6, 2.92, 0.38], [0.8, 8.02, 7.24], [1.66, 9.02, 3.84], [1.06, 2.57, 10.59], [3.14, 5.32, 6.36], [6.33, 6.11, 7.7], [6.48, 0.6, 0.93], [0.01, 4.07, 4.48], [8.7, 9.96, 10.85], [2.97, 2.57, 7.86]], "O": [[9.46, 4.82, 4.76], [2.12, 2.6, 1.07], [2.34, 0.96, 7.07], [8.57, 8.21, 10.36], [5.02, 6.15, 2.0], [2.71, 4.56, 8.04], [10.18, 6.09, 10.02], [1.46, 5.18, 5.45], [0.16, 9.01, 2.7], [10.63, 9.96, 10.98], [1.67, 10.51, 5.07], [8.92, 4.64, 0.74], [6.63, 10.15, 0.11], [0.31, 6.22, 7.63], [8.88, 9.69, 1.68], [2.32, 9.18, 0.17], [5.8, 1.99, 10.98], [0.67, 8.18, 5.45], [5.36, 2.03, 5.27], [8.82, 10.67, 9.04], [6.64, 7.89, 2.99], [7.97, 5.05, 7.8], [0.94, 2.58, 8.51], [7.14, 6.65, 0.6], [7.17, 3.76, 4.64], [1.33, 0.66, 10.38], [4.01, 10.1, 6.28], [5.71, 5.87, 9.27], [3.0, 7.22, 6.88], [5.82, 7.96, 7.3], [1.07, 0.29, 1.98], [5.04, 2.79, 2.9], [6.98, 9.37, 5.06], [10.51, 9.06, 7.82], [8.9, 10.43, 6.35], [3.22, 9.77, 2.99], [9.82, 7.24, 1.56], [4.11, 0.67, 1.08], [10.74, 0.59, 7.53], [0.16, 2.8, 5.99], [7.13, 2.63, 7.3], [1.22, 4.44, 10.36], [8.29, 0.81, 0.23], [5.97, 0.25, 2.79], [0.37, 5.44, 3.22], [7.54, 5.5, 2.86], [7.54, 2.37, 1.98], [4.38, 4.3, 0.27], [4.74, 1.91, 7.88], [3.93, 8.81, 9.21], [6.45, 0.16, 6.76], [3.25, 3.22, 6.09], [3.69, 6.91, 10.95], [7.71, 0.87, 4.61], [7.92, 3.22, 9.81], [10.46, 2.46, 0.07], [9.1, 8.26, 3.92], [1.97, 9.55, 7.56], [2.54, 5.53, 1.64], [9.64, 2.99, 7.95], [3.14, 2.46, 9.86], [10.94, 2.61, 3.24], [2.98, 1.33, 3.71], [3.83, 5.02, 4.42], [7.48, 6.6, 5.18], [5.08, 5.21, 6.66], [2.49, 7.39, 3.82], [2.07, 3.55, 3.61], [1.61, 7.5, 9.44]], "Si": [[2.48, 10.65, 6.47], [8.14, 3.49, 8.21], [7.54, 8.05, 4.33], [9.73, 10.5, 7.72], [9.75, 8.59, 2.46], [5.92, 1.7, 6.79], [2.91, 8.13, 10.27], [6.57, 6.55, 2.08], [10.93, 2.19, 7.43], [3.94, 5.74, 0.86], [7.5, 10.8, 5.64], [7.91, 5.18, 4.4]], "Ti": [[0.63, 5.88, 9.4], [4.11, 2.54, 0.24], [3.86, 3.11, 4.26], [1.06, 10.5, 0.37], [4.1, 0.17, 2.78], [1.41, 1.92, 2.7], [2.18, 5.59, 3.38], [8.93, 6.58, 0.17], [6.73, 2.22, 3.75], [4.17, 8.64, 7.43]]}}, "density": {"method": "The volume that VASP's r²SCAN+rVV10 gave after the learned potential's quench.", "known_error": "It was 4% from the measured density (root mean square) in 45 oxide glasses and dense films.", "g_per_cm3": 3.4}, "thermal_conductivity": {"method": "Calculated by the harmonic theory of Allen and Feldman, in r²SCAN+rVV10 without spin, by our plane-wave PAW DFT code. That relaxed the cell's atoms again at its volume, to 0.003 eV/Å, and found its force constants by perturbation theory, at 500 eV and Γ. They were interpolated to 4×4×4 wavevectors, with the long-ranged forces of the Born charges. A mode's diffusivity sums its couplings to the others by the heat flux, and we gave that sum's delta function a Gaussian's standard deviation of 1.3 meV, which is four spacings of the lower half of the modes. The modes have Bose–Einstein statistics, and the structure is frozen at every temperature. Anharmonicity, the long free paths of sound waves, any electrons' heat and a film's interfaces are left out.", "known_error": "It usually reads low, and it failed its check on films. For about 55 bulk oxide glasses at room temperature, it gave a median 0.8 of the measured value, and 0.65 to 1.1 for eight in ten. About a quarter of those were measured as diffusivities, which we multiplied by our own heat capacities. For 19 oxide and nitride films the median was 0.8 too, but that range was 0.5 to 1.6, and it predicted the changes between one laboratory's films no better than assuming none. In–Zn and In–Ga–Zn oxides read 0.45 to 0.75, and no oxide of Hf or Zr could be checked. Other temperatures are nearly unchecked, and the cold values can be much lower still, as Si₃N₄'s was at 100 K.", "cautions": ["Some of these results are doubtful; see the notes after them."], "at_300_k_w_per_m_k": 0.865, "along_x_y_and_z_at_300_k_w_per_m_k": [0.862, 0.944, 0.788], "by_temperature_w_per_m_k": {"100 K": 0.449, "150 K": 0.607, "200 K": 0.72, "250 K": 0.802, "300 K": 0.865, "400 K": 0.949, "500 K": 1.0, "600 K": 1.03}, "notes_on_the_results": {"cautions": ["In this cell, some interpolated modes away from Γ are imaginary, and are left out."]}}, "dielectric_response": {"method": "Perturbation theory in r²SCAN+rVV10 by our DFT code, on a shifted 2×2×2 mesh, with the ions' part from the harmonic modes at Γ. One soft mode can dominate that part in a cell.", "known_error": "These weren't themselves checked against measurements. In 356 oxide cells both constants were a median 2% above those of a method in VASP, whose static constant erred by about 25% against measured oxides. That one was 1.6 to 1.8 times too high for five of nine films with much La or Zr, and only 0.4 to 0.6 of the four highest measured constants, those of Nb₂O₅, SrTa₂O₆, LaLuO₃ and a bismuth borate.", "electronic_dielectric_constant": 3.66, "static_dielectric_constant": 12.5, "mean_born_charges_e": {"Nb": 5.74, "O": -2.17, "Si": 3.85, "Ti": 4.59}}, "run_times": ["r²SCAN+rVV10 relaxation, perturbation theory with a field and Allen–Feldman sums in our DFT code (101 atoms): 626 s on 16 vCPUs (AMD EPYC)."]}